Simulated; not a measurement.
{"formula": "Ca5(PO4)3F", "space_group": "P6_3/m", "property": "relaxed structure and ground state", "method": {"name": "r²SCAN+rVV10", "program": "dft", "in_general": "The crystal is relaxed with density functional theory in a plane-wave PAW code, using r²SCAN+rVV10, with spin. That is r²SCAN, a meta-GGA functional, with the nonlocal rVV10 term for dispersion forces. DFT starts from a learned potential's guess (PET-MAD or PET-OMat) where that lies near the starting structure, and from the starting structure too where the guess goes far. A few collinear magnetic orders are tried wherever a moment survives, and the relaxation keeps the starting symmetry unless such an order lowers it. All this is at 0 K, for perfectly ordered crystals, without zero-point energy, spin–orbit coupling or a Hubbard U."}, "values": {"volume_Å3_per_atom": 12.26, "density_g_per_cm3": 3.25, "formation_energy_eV_per_atom": -3.31, "cohesive_energy_eV_per_atom": 6.01, "band_gap_eV": 6.39, "least_direct_gap_eV": 6.44, "magnetic_order": "none"}, "structure": {"cell": {"a": 9.317, "c": 6.852}, "sites": [["Ca", "4f", "1/3", "2/3", 0.0007], ["Ca", "6h", 0.007, 0.2484, 0.25], ["P", "6h", 0.3986, 0.3683, 0.25], ["O", "6h", 0.1584, 0.6739, 0.25], ["O", "6h", 0.5324, 0.1224, 0.25], ["O", "12i", 0.0864, 0.3415, 0.5692], ["F", "2a", 0, 0, 0.25]], "relaxed_in": "r²SCAN+rVV10", "starting_structure": "a measured one from the Crystallography Open Database", "before_relaxation": {"space_group": "P6_3/m", "cell": {"a": 9.372, "c": 6.883}, "sites": [["Ca", "4f", "1/3", "2/3", 0.0011], ["Ca", "6h", 0.0071, 0.249, 0.25], ["P", "6h", 0.3984, 0.369, 0.25], ["O", "6h", 0.1575, 0.6731, 0.25], ["O", "6h", 0.5335, 0.1211, 0.25], ["O", "12i", 0.084, 0.3411, 0.5708], ["F", "2a", 0, 0, 0.25]]}}, "measured": ["Measured at an unlisted temperature: a = 9.372 Å and c = 6.883 Å (source paper unknown; COD 2104755). The relaxed volume is 1.6% smaller. In the measured cell, the relaxed fractional coordinates put every atom within 0.03 Å of its measured place."], "notes_on_the_results": {"notes": ["Relaxed Ca₅(PO₄)₃F: space group P6_3/m, 42 atoms in the primitive cell, 12.26 Å³ per atom, 3.25 g/cm³", "Neighbours: Ca1 has 9 O (3 at 2.39, 3 at 2.43 and 3 at 2.78 Å). Ca2 has 1 F at 2.28 Å and 6 O at 2.33 to 2.67 Å [distorted CaFO₆ pentagonal bipyramid]. P has 4 O at 1.54 Å. O1 and O3 have 1 P at 1.54 Å and 3 Ca (2 at 2.33 to 2.47 and 1 at 2.67 to 2.78 Å). O2 has 1 P at 1.54 Å and 3 Ca (1 at 2.35 and 2 at 2.43 Å). F has 3 Ca at 2.28 Å. The shortest Ca–Ca distance is 3.42 Å.", "Formation energy: −3.310 eV per atom, from fcc Ca (space group Fm-3m), black P (space group Cmce; measured enthalpies start from red P or else from white P, which lies higher), O₂ molecules and F₂ molecules.", "Magnetism: no moments survive from a start with parallel spins.", "Band gap (r²SCAN+rVV10): 6.39 eV, indirect, from a point near k = (0.14, 0.16, 0) to Γ. At their nearest, the two edges' k-points lie 0.20 Å⁻¹ apart. The least direct gap is 6.44 eV, at Γ. Here k is in the reciprocal axes of the conventional cell."]}, "run_times": {"this_calculation": ["The learned potential PET-MAD, first guess at the structure, which DFT may not use (42 atoms): 18 s on 4 vCPUs (Intel Xeon).", "r²SCAN+rVV10 single point, 2 runs (42 atoms): 13 s (36 k-points, spin-polarised) and 24 s (96 k-points) on 16 vCPUs (AMD EPYC).", "r²SCAN+rVV10 relaxation (42 atoms, 36 k-points, 6 steps): 15 s on 16 vCPUs (AMD EPYC).", "r²SCAN+rVV10 single point with band energies, 3 runs (42 atoms, 36 k-points): from 10 s (bands at 14 k-points) to 24 s (bands at 49 k-points) on 16 vCPUs (AMD EPYC), summing to 45 s.", "Together these used 27 vCPU-minutes."]}}